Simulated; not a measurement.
{"formula": "K4PtO4", "space_group": "C2/m", "property": "magnetocrystalline anisotropy and orbital moments", "method": {"name": "r²SCAN with spin–orbit coupling, by second variation with a local stand-in for r²SCAN's exchange–correlation kernel in the spins' response", "program": "dft", "known_error": "Our tests hardly cover such a crystal, and so don't give its error."}, "notes": ["These values belong to the calculated collinear order, which may well not be the real one, and another order would have others.", "Orbital moments are means over a site's atoms, within atomic spheres, in second variation, and positive where parallel to the atom's spin.", "With so heavy an element, second variation can be a third off a self-consistent result.", "With 4d and 5d ions we have set three insulators against measurements, whose sizes are uncertain by a factor of two or three. For SrRu₂O₆ and NaOsO₃ r²SCAN gave the measured easy axis, but a smaller size, by up to about five times, or fifteen with canting left out. For (NH₄)₂ReF₆, with rubidium standing in for its ammonium, it gave about twice the size that a powder's susceptibility suggests, and the other sign.", "The finest k-mesh has 480 points, with 184 empty bands and a smearing of 0.05 eV.", "The anisotropy is for 0 K, and includes the dipolar energy. We haven't tested the orbital moments against measurements.", "The remaining notes are on the crystal's structure and ground state.", "The magnetic orders were compared without spin–orbit coupling, which is strong on Pt, and can change which is lowest.", "r²SCAN can choose the wrong magnetic order, or give one to a crystal that really has none."], "caution": "Some of these results are doubtful; see the notes after them.", "values": {"anisotropy_constant_MJ_per_m3": 2.59, "anisotropy_energy_meV_per_magnetic_atom": 2.7, "easy_axis": "[−0.25 −0.53 1]", "hard_axis": "[0.58 1 1]", "direction_is_clear_of_the_known_error": null, "orbital_moments_μB": {"spins along [−0.25 −0.53 1]": {"Pt": 0.208, "O": 0.029}, "spins along [−0.96 1 −0.29]": {"Pt": 0.221, "O": 0.032}}}, "structure": {"cell": {"a": 9.027, "b": 6.314, "c": 6.11, "beta": 104.78}, "sites": [["K", "4i", 0.1901, 0, 0.5867], ["K", "4i", 0.3762, 0, 0.1385], ["Pt", "2a", 0, 0, 0], ["O", "8j", 0.1093, 0.2163, 0.2033]], "relaxed_in": "r²SCAN", "starting_structure": "a calculated one, made by putting other elements into a structure from the Materials Project or the Crystallography Open Database and relaxing it with the learned potential PET-OMat"}, "ground_state": {"method": "r²SCAN", "program": "dft", "energy_above_hull_meV_per_atom": 0, "magnetic_order": "antiferromagnetic"}, "notes_on_the_results": {"notes": ["In the calculated order, spins are opposed in half of the Pt–Pt pairs at 5.51 Å and in none at 6.11 Å. The real crystal's pattern can be another.", "These values may be far off, even in sign, since it is an insulator whose Pt has 4 of one spin's d orbitals, and 2 of the other's, over 80% full.", "Spin–orbit coupling is added to the collinear state by second variation. In r²SCAN the spin moments within atomic spheres are Pt ±0.66; O ±0.35 and ±0.12 μB. The magnetic atoms are taken to be those of Pt. Without spin–orbit coupling, and on a rough k-mesh, the gap is about 0.3 eV.", "The easiest direction comes out as [−0.25 −0.53 1]. Spins along [−0.96 1 −0.29] cost 2.73 meV per magnetic atom more, and along [0.58 1 1], the hardest, 74.09. The barrier between the first two is K = 2.59 MJ/m³, to within about 0.01 from the k-points and their smearing. The order has less symmetry than the crystal, and this is for the domain whose spins are reversed by the shortest step along [1 −1 0] and kept by that along [110].", "In meV per magnetic atom, the energy along [−0.96 1 −0.29] less that along [−0.25 −0.53 1] is made of +2.72 from spin–orbit coupling in second variation and +0.00 from the dipolar fields of every atom's moment, an anion's too (without a sample's shape). Half the change in each element's spin–orbit energy is K −0.02, Pt +3.84, O +0.06. That splits what two elements cause together equally between them, and would add up to the first part if second order were exact. Here the shares add up to +3.88, which is far from it, so they are at best a rough guide to which element causes the anisotropy.", "The remaining notes are on the crystal's structure and ground state.", "In its magnetic order, a distortion strains the crystal by up to 1.2% and shifts atoms by up to 0.04 Å, which is averaged out in the structure that is given.", "Without a U, the gap in r²SCAN of a compound with moments on an open d shell can be several times too narrow."]}, "run_times": {"this_property": ["r²SCAN single point with force-theorem magnetic anisotropy, 2 runs (18 atoms, 60 k-points, spin-polarised): 76 s and 7.9 min (480-point k-mesh for the non-self-consistent bands) on 16 vCPUs (Intel Xeon).", "pymatgen, Ewald sums of magnetic dipoles: 1 s on 4 vCPUs (AMD EPYC).", "Together these used 2.5 vCPU-hours."]}}